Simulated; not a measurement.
{"formula": "BaSbF6", "space_group": "C2/m", "property": "effective masses", "method": {"name": "r²SCAN without spin–orbit coupling or phonons, as the bare bands' conductivity masses, averaged over each edge's carriers at 300 K", "program": "The DFT code and BoltzTraP2 26.3.1"}, "notes": ["A carrier's mass is the harmonic mean over directions.", "The distance to the next band is the least at one k-point, among the states within 0.1 eV of the edge.", "The moments are held in their order, which a real crystal may have lost at 300 K. Another order, even of nearly the same energy, can halve or double a heavy mass.", "The remaining notes are on the crystal's structure and ground state.", "r²SCAN can choose the wrong magnetic order, or give one to a crystal that really has none."], "caution": "Some of these results are doubtful; see the notes after them.", "structure": {"cell": {"a": 11.282, "b": 6.553, "c": 6.517, "beta": 125.19}, "sites": [["Ba", "2a", 0, 0, 0], ["Sb", "2d", 0, 0.5, 0.5], ["F", "4i", 0.2805, 0, 0.2466], ["F", "8j", 0.0171, 0.2802, 0.2975]], "relaxed_in": "r²SCAN", "starting_structure": "a calculated one from the Alexandria database"}, "values": {"electron_mass_mₑ": 23, "electron_masses_by_direction_mₑ": {"at 8° from a": 22, "along b": 22, "at 8° from the normal to the ab plane": 23}, "electron_density_of_states_mass_mₑ": 24, "effective_density_of_conduction_states_at_300_K_per_cm3": 3e+21, "distance_to_the_next_conduction_band_of_its_spin_eV": 3.7, "hole_mass_mₑ": 22, "hole_masses_by_direction_mₑ": {"along b": 22, "at 2° from a": 22, "at 2° from the normal to the ab plane": 24}, "hole_density_of_states_mass_mₑ": 21, "effective_density_of_valence_states_at_300_K_per_cm3": 2.5e+21, "distance_to_the_next_valence_band_of_its_spin_eV": "over 3"}, "ground_state": {"method": "r²SCAN", "program": "dft", "energy_above_hull_meV_per_atom": 193, "magnetic_order": "antiferromagnetic"}, "notes_on_the_results": {"notes": ["Holes: 21.5 mₑ along b, 22.0 at 2° from a and 23.9 at 2° from the normal to the ab plane, with a harmonic mean of 22.4. Their density-of-states mass, with all bands and valleys, is 21.3 mₑ. At the edge's own wavevector, the next band of its spin lies 4.40 eV lower. Among the states within 0.1 eV of the edge, that vertical distance falls to about 4.32 eV.", "The gap of these bands, 0.77 eV, is well under HSE06's, 1.67, so their edges may be other states than the real ones, or have other shapes.", "The magnetic cell is twice as large as the crystal's primitive cell. That folds the bands, so the next band can be the same one, brought from another wavevector.", "The remaining notes are on the crystal's structure and ground state.", "Where a spin is spread over several atoms, as here, the gap in r²SCAN was typically about half of HSE06's in our tests.", "By the formula's charges, its Sb has a partly filled s shell, so in the real crystal those ions may split into two valences, and have no moments. In our tests the lowest forms of BaBiO₃, SrBiO₃ and BiO₂ had two Bi sites and no moments."], "on_the_method": {"known_error": "We have no test on magnets or on bands as narrow as its electrons' and holes', whose masses depend strongly on the functional, and whose real carriers often hop as small polarons."}}, "run_times": {"this_property": ["r²SCAN single point with band energies, 5 runs (16 atoms, 108 k-points, spin-polarised): from 18 s (bands at 2 k-points) to 52 s (bands at 320 k-points) on 16 vCPUs (AMD EPYC), summing to 3.1 min.", "BoltzTraP2, band interpolation and Boltzmann transport (16 atoms, 4 bands, 183 irreducible k-points): 2 s on 4 vCPUs (AMD EPYC).", "Together these used 50 vCPU-minutes."]}}